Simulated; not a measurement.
{"formula": "CsRb2PdF5", "space_group": "P4/mbm", "property": "band gap under pressure", "method": {"name": "r²SCAN, from cells of slightly less and more volume with the shape and atoms relaxed, at 0 K", "program": "dft", "known_error": "In our tests of r²SCAN on nine mostly stiff crystals without moments, the gap's dE/d ln V was on average 1.0 eV from the measured one and its dE/dP 7 meV per GPa, though a soft crystal's error per GPa can be many times that."}, "notes": ["The remaining notes are on the crystal's structure and ground state.", "In our tests on compounds of Rh, Ir, Pd, Pt or Au with oxygen or a halogen, the gap in r²SCAN was typically 30 to 50% narrower than HSE06's, which may itself be too wide."], "caution": "Some of these results are doubtful; see the notes after them.", "structure": {"cell": {"a": 7.552, "c": 6.399}, "sites": [["Cs", "2a", 0, 0, 0], ["Rb", "4h", 0.1749, 0.6749, 0.5], ["Pd", "2d", 0, 0.5, 0], ["F", "2b", 0, 0, 0.5], ["F", "8k", 0.3697, 0.8697, 0.2163]], "relaxed_in": "r²SCAN", "starting_structure": "a calculated one from the Materials Project"}, "values": {"gap_slope_with_pressure_meV_per_GPa": 21.1, "gap_slope_with_log_volume_eV": -0.59, "least_direct_gap_slope_with_log_volume_eV": -0.64, "hydrostatic_bulk_modulus_GPa": 28.1}, "ground_state": {"method": "r²SCAN", "program": "dft", "energy_above_hull_meV_per_atom": 0, "band_gap_eV": 2.79, "magnetic_order": "none"}, "notes_on_the_results": {"notes": ["With 2% less and more volume (steps of 0.02 in ln V), and the shape and atoms relaxed, the pressure changes by +0.59 and −0.53 GPa, which is a bulk modulus of 28.1 GPa. Each 1% of volume changes a by 0.40% and c by 0.20%.", "The r²SCAN gap changes by +12 meV when squeezed and by −12 meV when stretched, so dE/d ln V is −0.59 eV and dE/dP is 21.1 meV per GPa.", "The least direct gap changes by +13 meV when squeezed and by −13 meV when stretched, so its dE/d ln V is −0.64 eV and its dE/dP is 22.8 meV per GPa.", "A slope of under 1 eV in the volume is within the method's error, so even its sign is unsure."]}, "run_times": {"this_property": ["r²SCAN relaxation in a fixed cell, 5 runs (18 atoms, 108 k-points): from 9 s (1 step) to 17 s (4 steps) on 16 vCPUs (AMD EPYC), summing to 59 s.", "r²SCAN single point with band energies, 3 runs (18 atoms, 36 k-points): from 14 s (bands at 23 k-points) to 15 s (bands at 24 k-points) on 4 vCPUs (AMD EPYC), summing to 43 s.", "Together these used 19 vCPU-minutes."]}}